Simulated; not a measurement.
{"formula": "Mg4In15Sn", "space_group": "P4/mmm", "property": "optical response and colour of a metal", "method": {"name": "r²SCAN", "program": "dft", "known_error": "In our tests on 21 metals, its reflectance near 633 nm missed the measured one by 4 percentage points in the median, but by 19 to 28 in copper, TiN and AuAl₂, and in an earlier test by 38 in VN."}, "notes": ["The spectrum is that of independent particles, without local fields or spin–orbit coupling. The free electrons' damping isn't calculated, but taken as 0.1 eV. The transitions between bands are smeared by 0.1 eV, and their lifetimes, which would smooth peaks and dips, are left out.", "A reflectance is a flat surface's at normal incidence, and the colour is that of its mirror reflection in daylight. They and ε are means over polarisations. The film is free-standing and has that mean ε, and the sunlight is AM1.5G. The sphere is far smaller than the wavelength, and a value for a range is a mean over photon energy.", "The lowest plasmon is taken as the first energy at which ε₁ rises through zero with an ε₂ under 2, or under 5 if that zero is sharp. The strongest peak of energy loss can lie far higher. Over 8 eV ε₁ often grazes zero, so the plasmon can be many eV wide, and another zero could have counted. Its energy hasn't been tested against measurement."], "values": {"unscreened_plasma_energy_of_free_electrons_eV": 7.08, "least_unscreened_plasma_energy_over_polarisations_eV": 6.56, "polarisation_of_plasmon_and_onset": "across c", "lowest_plasmon_eV": 11.37, "interband_onset_eV": null, "reflectance_percent": {"450 nm": 90, "550 nm": 90, "633 nm": 91, "650 nm": 91}, "permittivity_at_633_nm": {"ε1": -42, "ε2": 14}, "interband_ε2": {"0.5 eV": 232, "0.75 eV": 138, "1 eV": 102, "1.25 eV": 55, "1.5 eV": 31, "2 eV": 13, "3 eV": 4.4, "5 eV": 0.92}, "plasmonic_quality_−ε1/ε2_at_633_nm": 2.9, "colour_CIELAB": {"L*": 96, "a*": 0, "b*": 0, "C*": 0}, "sunlight_absorbed_by_an_opaque_piece_percent": 10, "daylight_through_a_10_nm_film_percent": 14, "width_of_hyperbolic_range_eV": 0.0, "absorption_of_a_small_sphere_in_water_um2_per_um3": {"400 to 700 nm": 3.5, "700 to 1350 nm": 0.8}, "mean_interband_ε2_from_800_to_2500_nm": 101}, "structure": {"cell": {"a": 4.593, "c": 23.488}, "sites": [["Mg", "2g", 0, 0, 0.2059], ["Mg", "2g", 0, 0, 0.4019], ["In", "1c", 0.5, 0.5, 0], ["In", "2e", 0, 0.5, 0.5], ["In", "2h", 0.5, 0.5, 0.2053], ["In", "2h", 0.5, 0.5, 0.4018], ["In", "4i", 0, 0.5, 0.1065], ["In", "4i", 0, 0.5, 0.3038], ["Sn", "1a", 0, 0, 0]], "relaxed_in": "r²SCAN", "starting_structure": "a calculated one from the Alexandria database"}, "ground_state": {"method": "r²SCAN", "program": "dft", "energy_above_hull_meV_per_atom": 43, "magnetic_order": "none"}, "notes_on_the_results": {"notes": ["The free electrons' plasma energy is 7.08 eV (7.3 across c and 6.6 along c). The plasmon is given for light polarised across c, where the crystal conducts best. With the transitions between bands, the lowest plasmon lies at 11.37 eV, where that polarisation's ε₁ rises through zero and ε₂, with the free electrons' part, is 0.08.", "For light polarised across c, the ε₂ of the transitions between bands is already over 1 at 0.3 eV, the lowest energy that is looked at, so no onset is given. A clear window, in which it stays under 1 just above the plasmon, is looked for only where the plasmon lies under 5 eV.", "The absorption of a small sphere of it in water has no strong, clear peak between 0.5 and 5 eV, but rises to 73 μm² per μm³ by 5 eV. The sphere's plasmon needs ε₁ near −3.5 and a small ε₂."]}, "run_times": {"this_property": ["r²SCAN single point with independent-particle optics (20 atoms, 128 k-points, 64-point k-mesh for the optics, 267 bands, k·p interpolation between the k-points): 3.6 min on 4 vCPUs (AMD EPYC)."]}}